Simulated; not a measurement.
{"formula": "CaVF6", "space_group": "P-1", "property": "a calculation that gave no result", "of": {"calculation": "the phonons' Boltzmann equation", "settings": {"functional": "r2SCAN+U", "temperature": 300, "grain": 100}}, "method": {"name": "the phonons' Boltzmann equation, for the crystal as relaxed in r²SCAN+U (U = 1 eV on V)", "program": "dft"}, "notes": ["The remaining notes are on the crystal's structure and ground state.", "The crystal's structure is within 0.1 Å of space group R-3.", "In our tests on five chlorides and bromides, the gap in r²SCAN with a U was up to 1.5 eV too narrow. We have tested no fluoride, whose gap may be several eV too narrow.", "r²SCAN+U can choose the wrong magnetic order, or give one to a crystal that really has none.", "A U can give moments to a compound with one d electron that really has none, as it does the metal SrVO₃, and VO₂, whose ions really pair.", "With a U, an order of the d orbitals can distort a crystal far more than it really does."], "caution": "Some of these results are doubtful; see the notes after them.", "structure": {"cell": {"a": 5.362, "b": 5.362, "c": 5.699, "alpha": 62.13, "beta": 62.45, "gamma": 60.53}, "sites": [["Ca", "1a", 0, 0, 0], ["V", "1h", 0.5, 0.5, 0.5], ["F", "2i", 0.1669, 0.3909, 0.7204], ["F", "2i", 0.2789, 0.8379, 0.2733], ["F", "2i", 0.3843, 0.7168, 0.7278]], "relaxed_in": "r²SCAN+U (U = 1 eV on V)", "starting_structure": "a calculated one from the Materials Project"}, "ground_state": {"method": "r²SCAN+U", "program": "dft", "energy_above_hull_meV_per_atom": 0, "magnetic_order": "ferromagnetic", "kind_of_order_is_decided_in_this_method": false}, "notes_on_the_results": {"notes": ["Those differ slightly, which adds to the error of any difference between the runs, and can by itself fail a check.", "The conductivity isn't settled, since the fitted force constants miss the cubic forces by 35.1%, where the limit is 25%. That is a failure of the fit, which in a magnet or a metal can come of the electrons changing their state as the atoms move.", "The remaining notes are on the crystal's structure and ground state.", "The crystal's relaxation began in space group R-3 with 8 atoms in the primitive cell, and didn't keep that symmetry.", "The magnetic order is undecided, since the lowest states are too close to rank with confidence.", "The gap depends on the order: in r²SCAN+U and on the same k-points, another state, with opposed spins and no net moment, has a gap that is 0.07 eV wider."]}, "run_times": {"this_calculation": ["Drawing of randomly displaced supercells: 1 s on 4 vCPUs (AMD EPYC).", "r²SCAN+U single point, 5 runs (spin-polarised): from 3.7 min (40 atoms, 9 k-points) to 20 min (40 atoms, 30 k-points) on 16 vCPUs (AMD EPYC), summing to 65 min.", "r²SCAN+U single point, 177 runs (spin-polarised): from 14 s (24 atoms, 18 k-points) to 5.3 min (40 atoms, 40 k-points) on 16 vCPUs (AMD EPYC), summing to 4.6 h.", "PBEsol+U single point, 4 runs (8 atoms, spin-polarised): from 8 s (48 k-points, light settings) to 13 s (100 k-points) on 4 vCPUs (AMD EPYC), summing to 40 s.", "PBEsol+U search for the lowest filling of the orbitals, 2 runs (8 atoms, 3×3×3 k-mesh, spin-polarised, light settings): 7 to 29 s each on 4 vCPUs (AMD EPYC).", "PBEsol+U relaxation, 3 runs (8 atoms, spin-polarised): from 7 s (4×4×4 k-mesh, 2 steps) to 26 s (100 k-points, 14 steps) on 16 vCPUs (AMD EPYC), summing to 48 s.", "PBEsol+U single point with band energies, 3 runs (8 atoms, 7×7×7 k-mesh, spin-polarised): from 11 s (bands at 15 k-points) to 14 s (bands at 247 k-points) on 16 vCPUs (AMD EPYC), summing to 37 s.", "PBEsol+U DFPT permittivity and Born charges with their ground state (8 atoms, 210 k-points, further k-points of its own for the field's response, spin-polarised): 69 s on 16 vCPUs (AMD EPYC).", "phono3py, harmonic phonons, after a fit of force constants to given forces (8 atoms, 1,331 q-points): 81 s on 16 vCPUs (AMD EPYC).", "Together these used 92 vCPU-hours."]}}